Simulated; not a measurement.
{"formula": "Tl3CeSc2S6", "space_group": "C2/m", "property": "magnetic ground state among collinear orders", "method": {"name": "r²SCAN+rVV10", "program": "dft", "known_error": "On compounds of Ce, Yb and the actinides in our tests, it told rightly whether a magnet has a net moment or is an antiferromagnet in 29 of 41, and gave moments to 30 of 43 that have no magnetic order. Its competing phases and elements may have used any of our builds. Put on one zero, their energies agreed within 0.13 meV per atom in nine of ten, but about one magnetic run in fifty ended in another state."}, "notes": ["The moments are spins alone, and a site's is that within a sphere whose radius is about 0.4 of its atom's shortest bond.", "The values with spin–orbit coupling rest on a further run, with no atom moved and the spins started along c. All the others leave it out. A small change in Ce's spin doesn't show that the coupling matters little.", "r²SCAN leaves the 4f electron of trivalent Ce at the Fermi level, which can make an insulator a metal. A partly filled 4f shell has several states in r²SCAN, and a calculation can end in one that is up to 0.1 eV per atom above the lowest.", "Beside the open 4f shell of trivalent Ce, Eu or Yb, the gap in r²SCAN+rVV10 usually opens at the 4f levels, and was 4 to 8 times too narrow in our tests on five oxides.", "With spin–orbit coupling a gap in r²SCAN+rVV10 is usually too narrow, so it needn't be nearer the real one than the gap without.", "The moment on Ce is the spin alone, without the orbital moment, which opposes the spin and is usually larger."], "caution": "Some of these results are doubtful; see the notes after them.", "values": {"magnetic_order": "ferromagnetic", "kind_of_order_is_decided_in_this_method": false, "net_moment_μB_per_formula_unit": 1.0, "magnetisation_T": 0.039, "site_moments_μB": {"Ce": 0.99}, "with_spin_orbit": {"sizes_of_spin_moments_μB": {"Ce": 0.97}, "net_spin_moment_μB_per_formula_unit": 0.99}, "without_it_on_the_same_k_points": {"sizes_of_spin_moments_μB": {"Ce": 0.99}, "net_spin_moment_μB_per_formula_unit": 1.0}, "list_of_orders": [{"order": "parallel spins", "energy_meV_per_magnetic_atom": 0}, {"order": "spins opposed in none of the Ce–Ce pairs at 6.78 Å and all at 7.74 Å", "energy_meV_per_magnetic_atom": 0.0}, {"order": "spins opposed in half of the Ce–Ce pairs at 6.78 Å and none at 7.74 Å", "energy_meV_per_magnetic_atom": 0.3}, {"order": "spins opposed in half of the Ce–Ce pairs at 6.78 Å and all at 7.74 Å", "energy_meV_per_magnetic_atom": 0.3}, {"order": "spins opposed in all of the Ce–Ce pairs at 6.78 Å and all at 7.74 Å", "energy_meV_per_magnetic_atom": 0.4}]}, "structure": {"cell": {"a": 6.793, "b": 11.73, "c": 7.744, "beta": 106.91}, "sites": [["Tl", "2a", 0, 0, 0], ["Tl", "4g", 0, 0.3384, 0], ["Ce", "2d", 0, 0.5, 0.5], ["Sc", "4h", 0, 0.1666, 0.5], ["S", "4i", 0.2066, 0, 0.6913], ["S", "8j", 0.2443, 0.3213, 0.6971]], "relaxed_in": "r²SCAN+rVV10", "starting_structure": "a calculated one from the Alexandria database"}, "ground_state": {"method": "r²SCAN+rVV10", "program": "dft", "energy_above_hull_meV_per_atom": 20}, "notes_on_the_results": {"notes": ["By their coarse meshes of k-points, the list's energies can be several meV off.", "The lowest orders that were compared lie within 1 meV per magnetic atom of each other, so in this method the crystal would order only below about 10 K, if at all, unless other pairs of spins couple more strongly.", "The magnetic order is undecided, since the lowest states are too close to rank with confidence. One of them has opposed spins and no net moment, and the values are for another.", "This is the lowest state found from seven collinear starts. The list's distances and energies, per Ce, are from rougher runs with fewer k-points, on the structure relaxed from parallel spins. With the full k-points, and relaxed only where that promised a gain, the best other state lies within 0.1 meV per Ce of it. The list leaves out further states, from +0.5 up."]}}